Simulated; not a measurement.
{"step": "RuCl2(CO)* → RuCl2* + CO*", "face": "RuAl(100)", "about": "Part of a network of reactions for the thermal atomic layer deposition of RuAl on itself. The slab was cut from the crystal at rev-vdW-DF2's lattice (a = 2.993 Å), and is 8.8 Å thick, with its lowest 57% of atoms held and Al outermost. In rev-vdW-DF2 it had the lowest surface energy of 8 endings of 5 low-index faces that aren't polar, each in its smallest cell, at chemical potentials midway between those of the film's equilibria with its two neighbouring solids. In rev-vdW-DF2's tests of this slab with Cl, CO and an adatom, a finer k-mesh than the energies' moved an energy of adsorption by up to 0.02 eV (0.9%), a wider cell (where the site was the same) by 0.02 eV (0.9%), and more held layers by 0.02 eV (1.2%), where the percentages are of those energies' mean size.", "method": "Plane-wave PAW DFT in our DFT code. rev-vdW-DF2 made the structures and vibrations, from starts that learned potentials proposed, and r²SCAN+rVV10, optB88-vdW and RPBE are single points on those structures. optB88-vdW is close kin to rev-vdW-DF2, so their agreement shows little, and RPBE has no dispersion, so it binds large fragments too weakly. A star marks what is adsorbed. Each fragment is alone in its cell on a clean face, where a film that grows is crowded and rough. Energies are electronic, with no zero-point energy unless they say so. The slab is Al48Ru36, with its lowest 48 atoms held, in a cell of 1.07 nm² by 27.5 Å, with a dipole correction. Its k-mesh is 2×2 shifted for structures and 3×3 for energies, which are extrapolated from a Gaussian smearing of 0.2 eV. Each energy had a search for lower electronic states. rev-vdW-DF2's also tested for a magnet, and the other methods have spin only where it found one. Wavenumbers are with the slab held still, so by the reduced mass the stretch of a bond to one of its atoms is too low, by up to about half where that atom is much the lighter. Reactants and products are each at their lowest found, and apart, from runs that aren't among those timed here. Atoms count as bonded within 1.22 times the sum of their covalent radii plus 0.1 Å, and hollows of different stacking aren't told apart.", "search": "The learned potential PET-MAD began 18 scans and 40 guesses with the bonds half made, and refined the lowest, which it also tried at 24 other places. Another learned potential climbed from 32 copies of the lowest tops. DFT tried 2 of the lowest paths, and a lower one may exist. Moves between sites and conformers are taken to be faster than the step. One calculator jumped between all these structures, which is the likely cause of any warning on its trajectory's energy.", "known_errors": ["Against 15 barriers of small molecules on Ru, Rh, Ir and NiAl, derived from measurements (three are those of functionals that match molecular beams, one of them RPBE), the mean absolute error was 0.41 eV (46% of the mean size) in rev-vdW-DF2, 0.50 (55%) in r²SCAN+rVV10, 0.35 (39%) in optB88-vdW and 0.16 (18%) in RPBE. On average rev-vdW-DF2 put the 7 from the gas 0.56 eV (77%) too low, the 5 splittings on the surface 0.29 eV (31%) too low and the 3 recombinations 0.28 eV (22%) too high. In rev-vdW-DF2, 29 differences between them of over 0.2 eV (0.87 on average) were 58% off, and 86% had the right sign. So rev-vdW-DF2 missed our pass mark (0.2 eV and 25%, with differences under 50% off and 85% right in sign). RPBE met it. Trends between faces are barely tested. No measured case had a halogen, a precursor or a large ligand, or was on Mo or a silicide.", "In all 26 whole reactions that were checked against tabulated enthalpies (of metal halides, carbonyls and RuO₄), all four methods put the way from the gaseous precursor to the film too far uphill, by a mean 1.6 to 1.9 eV a molecule (47% to 57% of the mean size). Their spread doesn't show this error, and how it's shared among the steps is unknown.", "A random 162 steps were searched again on PET-MAD alone, about three times as hard and from another seed. In rev-vdW-DF2 its top was over 0.1 eV lower (about 14% of a typical barrier) in 24, and that much higher in 11. Only 10 of the lower ones were converged saddles that lead to the products, and those were at most 0.5 eV lower.", "As a test of the program alone, VASP made r²SCAN+rVV10 single points on the same structures for 1099 steps of smaller fragments without spin. Its barriers differed from our DFT code's by a mean 0.004 eV (0.6% of their mean size), and by at most 0.03."], "outcome": "The top is a saddle that was converged on DFT's forces, with a negative curvature along its mode. DFT relaxations from its two sides gave the structures before and after it. Those could stop at 0.05 eV/Å, so either may be a shelf and no true minimum.", "top_above_the_reactants_eV": {"rev-vdW-DF2": 2.07, "r²SCAN+rVV10": 2.21, "optB88-vdW": 2.04, "RPBE": 1.95, "range": "0.26 eV, 13% of their mean size (0.17 eV without RPBE)"}, "reaction_energy_eV": {"rev-vdW-DF2": 1.6, "r²SCAN+rVV10": 1.73, "optB88-vdW": 1.59, "RPBE": 1.31, "range": "0.42 eV, 27% of their mean size (0.14 eV without RPBE)", "signs": "agree"}, "rates": {"about": "By transition-state theory, at kT/h over the highest in free energy of the top and the two sides, with no tunnelling, diffusion or count of equivalent paths. Where two fragments meet, a constant is per site, and is to be multiplied by both coverages. The adsorbate's atoms vibrate harmonically on a rigid slab, with imaginary modes and those under 50 cm⁻¹ raised to that, which understates the entropy of what is loosely bound.", "°C": [200, 300, 400], "forward": {"rev-vdW-DF2_zero_point_change_to_the_top_eV": -0.03, "rev-vdW-DF2_prefactor_over_the_top_at_300_°C_per_s": "2.9e+13", "log10_rate_constant_per_s": {"rev-vdW-DF2": [-8.4, -4.5, -1.8], "r²SCAN+rVV10": [-9.9, -5.8, -2.8], "optB88-vdW": [-8.0, -4.2, -1.5], "RPBE": [-7.0, -3.4, -0.8], "range": [2.9, 2.4, 2.0], "range_without_RPBE": [1.9, 1.6, 1.3]}}, "backward": {"rev-vdW-DF2_zero_point_change_to_the_top_eV": 0.0, "rev-vdW-DF2_prefactor_over_the_top_at_300_°C_per_s": "7.9e+11", "log10_rate_constant_per_s": {"rev-vdW-DF2": [6.9, 7.8, 8.4], "r²SCAN+rVV10": [6.8, 7.7, 8.3], "optB88-vdW": [7.2, 8.0, 8.6], "RPBE": [5.2, 6.4, 7.2], "range": [2.0, 1.6, 1.4], "range_without_RPBE": [0.4, 0.3, 0.3]}}}, "in_rev-vdW-DF2": {"apart": {"RuCl2(CO)*": "Ru to 3 Al; C to 1 Al; O to 1 Al; Cl to 1 Al (×2)", "RuCl2*": "Ru to 4 Al and 1 Ru; Cl to 1 Al (×2)", "CO*": "C to 1 Al"}, "along_the_path": {"before": {"eV_against_the_top_on_the_structures_mesh": -0.68, "parting_Ru1–C2_Å": 2.03, "bonded": "Ru to 4 Al; C to 1 Al; Cl to 1 Al (×2)"}, "top": {"eV_against_the_top_on_the_structures_mesh": 0.0, "parting_Ru1–C2_Å": 3.99, "bonded": "Ru to 2 Al; C to 1 Al; Cl to 1 Al (×2)"}, "after": {"eV_against_the_top_on_the_structures_mesh": -0.45, "parting_Ru1–C2_Å": 4.67, "bonded": "Ru to 4 Al and 1 Ru; C to 1 Al; Cl to 1 Al (×2)"}}, "at_the_top": {"bonds_to_the_slab_Å": {"Ru1–Al(s)": [2.36, 2.36], "C2–Al(s)": [2.04], "Cl4–Al(s)": [2.32], "Cl5–Al(s)": [2.56]}, "own_bonds_Å": {"C2–O3": 1.15, "Ru1–Cl4": 2.4, "Ru1–Cl5": 2.43}, "bader_charge_e": -2.61, "bader_charges_e": {"Ru1": -0.76, "C2": 0.68, "O3": -1.09, "Cl4": -0.74, "Cl5": -0.7}, "work_function_eV": {"clean": 3.36, "with_it": 4.24}, "largest_move_of_a_slab_atom_Å": 0.15, "wavenumbers_cm-1": "12 39 61 79 102 138 155 170 203 210 252 263 284 315 1979", "structure_Å": "Ru1 0.00 0.00 1.72; C2 3.50 1.88 2.11; O3 3.76 1.81 3.22; Cl4 -0.23 -2.30 2.36; Cl5 0.35 2.33 2.31; Al(s) -1.04 1.25 0.02; Al(s) 1.66 -0.49 0.11; Al(s) 3.24 2.01 0.09; Al(s) -0.08 -2.90 0.12; Al(s) 0.70 3.61 0.12"}}, "doubts": ["Some of these results are doubtful; see the notes after them."], "notes_on_the_results": {"doubts": ["On a rigid slab the saddle has no imaginary mode, so its lowest one is left out of the rates."]}, "run_times": ["a search for a fragment's poses with the learned potential PET-MAD (89 atoms): 425 s on 16 vCPUs (Intel Xeon).", "a search for a step's saddles with the learned potential PET-MAD (89 atoms): 1,733 s on 16 vCPUs (Intel Xeon).", "rev-vdW-DF2 search for a saddle and its ends in our DFT code, with the learned potential PET-MAD choosing the steps, 2 runs (89 atoms): 366 to 562 s each on 16 vCPUs (AMD EPYC).", "rev-vdW-DF2 relaxation of a slab in our DFT code (84 atoms): 28 s on 16 vCPUs (AMD EPYC).", "rev-vdW-DF2 single point on a slab in our DFT code, with a search for lower electronic states, 3 runs (84 to 89 atoms): 16 to 489 s each on 16 vCPUs (AMD EPYC, Intel Xeon).", "r²SCAN+rVV10 single point on a slab in our DFT code, with a search for lower electronic states, 2 runs (84 to 89 atoms): 105 to 159 s each on 16 vCPUs (AMD EPYC).", "optB88-vdW single point on a slab in our DFT code, with a search for lower electronic states, 2 runs (84 to 89 atoms): 30 to 108 s each on 16 vCPUs (AMD EPYC, Intel Xeon).", "RPBE single point on a slab in our DFT code, with a search for lower electronic states, 2 runs (84 to 89 atoms): 25 to 151 s each on 16 vCPUs (AMD EPYC, Intel Xeon).", "searches for saddles and their ends with a learned potential, and not DFT (89 atoms): 31 s on one shared H100.", "rev-vdW-DF2 force constants of an adsorbate by finite differences in our DFT code (89 atoms): 352 s on 16 vCPUs (AMD EPYC)."]}